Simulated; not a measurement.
{"formula": "La3SnS2", "space_group": "Immm", "property": "Mössbauer parameters", "of": {"nucleus": "119Sn"}, "method": {"name": "r²SCAN+rVV10", "program": "dft", "known_error": "In our tests its isomer shifts missed 27 measured ones by 0.12 mm/s on average, and its splittings were typically a quarter off, and too large for tin(II)."}, "notes": ["The parameters are for atoms at rest. Velocities are for the γ ray of 23.87 keV. The splitting has the sign of eQVzz, for the excited level's tabulated quadrupole moment Q of −132 mb (Stone, IAEA, INDC(NDS)-0833, 2021).", "The isomer shift is against CaSnO₃ or SnO₂, from the density at the nucleus by a straight line that is fitted to the measured shifts of 27 sites. How well it ranks similar crystals hasn't been tested.", "Spin–orbit coupling is left out, which can move the gradients at and beside Sn. In our tests it moved some heavy elements' by next to nothing, and Bi's in Bi₂Se₃ by over half."], "structure": {"cell": {"a": 4.352, "b": 6.139, "c": 12.887}, "sites": [["La", "2a", 0, 0, 0], ["La", "4i", 0, 0, 0.3221], ["Sn", "2d", 0.5, 0, 0.5], ["S", "4j", 0.5, 0, 0.1635]], "relaxed_in": "r²SCAN+rVV10", "starting_structure": "a guess, made by putting other elements into a known structure and scaling its cell"}, "values": {"sites": {"Sn": {"isomer_shift_mm_per_s": 2.04, "quadrupole_splitting_mm_per_s": -0.35, "Vzz_1e21_V_per_m2": 4.25, "asymmetry": 0.05, "Vzz_axis": "along b (towards a neighbouring La)"}}}, "ground_state": {"method": "r²SCAN+rVV10", "program": "dft", "energy_above_hull_meV_per_atom": 46, "magnetic_order": "none"}, "notes_on_the_results": {"notes": ["By Löwdin's projections, Sn's valence shell holds 1.36 s and 3.17 p electrons, of which the p orbital along the axis of Vzz holds 1.02 electrons, and the two across it 1.08 each on average. These counts move charge from anions to cations, so they compare only between sites with like neighbours, and to about 0.03 electron. In our tests an imbalance of under 0.2 electron followed the gradient poorly. In a few test crystals an s electron was worth about +3.6 mm/s of shift, and a p electron −0.4."]}, "run_times": {"this_property": ["r²SCAN+rVV10 single point with electric field gradients, 2 runs (6 atoms): 10 s (1,125 k-points) and 24 s (2,560 k-points) on 16 vCPUs (AMD EPYC).", "r²SCAN+rVV10 single point (6 atoms, 540 k-points): 26 s on 4 vCPUs (AMD EPYC).", "Together these used 11 vCPU-minutes."]}}